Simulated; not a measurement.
{"material": "amorphous Sc₀.₈Ca₀.₂O₁.₄ on In₂AsP", "family": "amorphous insulators on silicon, germanium and other cubic channels", "design": {"channel": "In2AsP", "host": "Sc", "guest": "Ca", "share": 0.2, "nitrogen": 0}, "what": "one cell of amorphous Sc₀.₈Ca₀.₂O₁.₄", "formula": "Ca9Sc36O63", "method": "Quenched from the melt with the learned potential PET-MAD, which also gave the vibrations, and relaxed with its cell in r²SCAN (our DFT code). The gap with vibrations is from one snapshot, so its difference from the gap at rest is noisy. A gap is at Γ. It passes over one filled level for every 20 anions, and up to as many empty ones that are spread over fewer than ten atoms. Our DFT code is version 0.2.0, and VASP is version 6.6.1, in our patched build r10. PET-MAD gives forces in two ways, as the gradient of its energy and by a quicker direct prediction, which needn't agree with it. This cell was quenched with the gradient, and the glasses in the method's own check against measurements with the direct forces. The optical permittivity is from r²SCAN in VASP.", "check_against_measurements": {"summary": "This method failed its check, against internal photoemission from one group on 12 channels and photoemission from seven groups on silicon. Between channels, a change in the insulator's conduction edge over the channel's valence edge was 0.68 eV off (root mean square), where 0.5 was allowed and predicting no change gives 0.70. A change of insulator was 0.69 eV off for electrons, against 0.64, and 0.87 for holes, against 0.92. Without silica, both were about twice as far off as predicting no change. Against internal photoemission, the conduction edges of insulators other than silica lay 0.5 eV too low on silicon, on average, and 0.5 eV too high on germanium. Barriers for holes were 0.7 eV too high on average, and Al₂O₃'s and HfO₂'s on silicon 0.9 to 2.3 eV too high. Nine of the alloy channels weren't compared, SiGe among them. The channel's gap, which the barrier for electrons subtracts, is unchecked, as are the density, the permittivity and the bonds.", "properties": {}}, "caveats": ["By our own rule, a cell is partly crystallised if its cations' strongest Bragg peak is over half a perfect crystal's. Glassy ones have 0.15 to 0.4 of it, and some lie between.", "The hybrid's gaps of these glasses can miss those of real films by about 2 eV either way. Silica's is 9.9 eV against a measured 8.9 (Afanas'ev and Stesmans, 2000)."], "quench_ps": 13.8, "partly_crystallised": false, "density_g_cm3": 3.585, "optical_permittivity_zz": 4.029, "gap_ev": {"r2scan": 4.373, "hse06": 5.586, "dielectric_dependent_pbe0": 6.325, "dielectric_dependent_pbe0_with_vibrations": 5.954}, "cations": {"Ca": {"anions_around": 6.333, "median_bond_angstrom": 2.361}, "Sc": {"anions_around": 5.889, "median_bond_angstrom": 2.118}}, "largest_force_left_ev_angstrom": 0.019, "structure_from_learned_potential": {"lattice_angstrom": [[11.164, 0.0, 0.0], [0.0, 11.164, 0.0], [0.0, 0.0, 11.164]], "sites_fractional": [["O", 0.7601, 0.164, 0.9272], ["Ca", 0.7491, 0.6336, 0.4872], ["O", 0.8709, 0.998, 0.7512], ["O", 0.6248, 0.4762, 0.576], ["Sc", 0.1193, 0.5794, 0.1453], ["Ca", 0.7927, 0.1301, 0.1635], ["O", 0.6166, 0.2725, 0.3746], ["Sc", 0.8682, 0.3127, 0.9456], ["Ca", 0.4322, 0.6757, 0.5512], ["O", 0.5812, 0.2565, 0.7618], ["O", 0.9406, 0.3293, 0.3105], ["Sc", 0.0711, 0.1154, 0.9624], ["Sc", 0.3358, 0.8092, 0.3002], ["O", 0.3831, 0.4212, 0.4624], ["O", 0.1191, 0.0875, 0.5525], ["O", 0.2243, 0.5341, 0.9983], ["Sc", 0.6164, 0.4711, 0.0351], ["Sc", 0.5584, 0.9414, 0.6479], ["O", 0.9035, 0.4579, 0.5916], ["O", 0.6335, 0.0127, 0.8009], ["O", 0.6543, 0.0345, 0.3399], ["O", 0.2513, 0.7152, 0.1655], ["O", 0.402, 0.0375, 0.6765], ["O", 0.3449, 0.3078, 0.7096], ["O", 0.4512, 0.8968, 0.4762], ["Sc", 0.2633, 0.4278, 0.6171], ["Sc", 0.0498, 0.9774, 0.6701], ["O", 0.7283, 0.51, 0.3305], ["O", 0.0054, 0.4382, 0.0715], ["O", 0.818, 0.313, 0.7617], ["O", 0.5273, 0.5035, 0.1962], ["O", 0.9896, 0.7525, 0.7963], ["O", 0.132, 0.3315, 0.5071], ["Sc", 0.5614, 0.4434, 0.4056], ["Sc", 0.8263, 0.8252, 0.6964], ["Sc", 0.5154, 0.9363, 0.0945], ["Sc", 0.0632, 0.8444, 0.9381], ["O", 0.6768, 0.994, 0.0722], ["O", 0.9923, 0.7077, 0.0476], ["O", 0.897, 0.0726, 0.3508], ["Sc", 0.0238, 0.1901, 0.4349], ["O", 0.4104, 0.0135, 0.2225], ["Sc", 0.9811, 0.3172, 0.6758], ["Sc", 0.8949, 0.7331, 0.2003], ["O", 0.1995, 0.2652, 0.0332], ["O", 0.1471, 0.1796, 0.2945], ["O", 0.3489, 0.5628, 0.6935], ["O", 0.2754, 0.7014, 0.4214], ["Sc", 0.2884, 0.0018, 0.521], ["Ca", 0.0371, 0.4872, 0.4246], ["O", 0.7555, 0.3604, 0.0846], ["Sc", 0.7475, 0.1478, 0.7235], ["Sc", 0.1214, 0.7865, 0.4651], ["Ca", 0.3276, 0.9591, 0.8565], ["O", 0.7505, 0.7917, 0.8791], ["O", 0.9707, 0.589, 0.264], ["Sc", 0.3131, 0.1306, 0.1127], ["Sc", 0.6233, 0.646, 0.2392], ["O", 0.3877, 0.2546, 0.2346], ["Sc", 0.0742, 0.301, 0.1759], ["O", 0.9586, 0.1983, 0.0788], ["O", 0.9271, 0.4988, 0.8598], ["Sc", 0.5974, 0.8632, 0.3823], ["Sc", 0.7797, 0.9729, 0.9252], ["O", 0.6343, 0.1132, 0.5782], ["O", 0.5212, 0.7775, 0.7129], ["O", 0.679, 0.5401, 0.8665], ["Sc", 0.8482, 0.6407, 0.9337], ["Sc", 0.2754, 0.3057, 0.3714], ["O", 0.7112, 0.8638, 0.5438], ["O", 0.1873, 0.0134, 0.0634], ["Ca", 0.3593, 0.4149, 0.1112], ["O", 0.4641, 0.8246, 0.9651], ["O", 0.8049, 0.6471, 0.6801], ["O", 0.5109, 0.3359, 0.9861], ["Sc", 0.8584, 0.9066, 0.4157], ["Ca", 0.4688, 0.4374, 0.8051], ["Sc", 0.4912, 0.1373, 0.3309], ["Ca", 0.2086, 0.6971, 0.7248], ["Sc", 0.3353, 0.6924, 0.0081], ["Sc", 0.1119, 0.4161, 0.9144], ["O", 0.0841, 0.635, 0.5598], ["O", 0.7587, 0.7822, 0.3148], ["O", 0.9537, 0.86, 0.5592], ["Sc", 0.847, 0.4524, 0.2122], ["Sc", 0.5769, 0.7172, 0.8669], ["O", 0.1208, 0.9967, 0.8322], ["O", 0.3744, 0.1626, 0.4645], ["Sc", 0.7442, 0.4686, 0.7062], ["O", 0.4341, 0.0794, 0.9885], ["O", 0.943, 0.9633, 0.0136], ["O", 0.1173, 0.4585, 0.7341], ["O", 0.1889, 0.4352, 0.2512], ["Ca", 0.0817, 0.991, 0.2329], ["Sc", 0.4618, 0.2015, 0.6325], ["O", 0.9925, 0.8313, 0.3185], ["O", 0.2299, 0.7828, 0.9001], ["O", 0.5661, 0.6629, 0.4101], ["Sc", 0.98, 0.5865, 0.6961], ["O", 0.1976, 0.8685, 0.6166], ["O", 0.7598, 0.6197, 0.1028], ["Sc", 0.74, 0.165, 0.4449], ["Sc", 0.5733, 0.1774, 0.9213], ["O", 0.5166, 0.7995, 0.2227], ["O", 0.4754, 0.587, 0.9593], ["O", 0.2153, 0.9239, 0.3704], ["O", 0.0274, 0.26, 0.8502], ["O", 0.8828, 0.1967, 0.5655]]}, "structure_after_r2scan": {"lattice_angstrom": [[11.095, 0.06, -0.113], [0.06, 11.214, 0.113], [-0.113, 0.113, 11.124]], "sites_fractional": [["O", 0.7654, 0.1634, 0.9253], ["Ca", 0.7543, 0.6306, 0.4861], ["O", 0.868, 0.9961, 0.7529], ["O", 0.6253, 0.4778, 0.5742], ["Sc", 0.1193, 0.5795, 0.144], ["Ca", 0.786, 0.1473, 0.1635], ["O", 0.6217, 0.27, 0.3688], ["Sc", 0.8698, 0.3135, 0.9442], ["Ca", 0.4383, 0.6699, 0.5526], ["O", 0.5807, 0.2535, 0.7636], ["O", 0.9443, 0.3326, 0.3105], ["Sc", 0.0669, 0.1093, 0.9613], ["Sc", 0.3313, 0.8108, 0.2994], ["O", 0.3876, 0.4157, 0.466], ["O", 0.1219, 0.09, 0.5535], ["O", 0.2241, 0.5355, 0.9984], ["Sc", 0.6159, 0.4681, 0.0381], ["Sc", 0.5568, 0.9413, 0.647], ["O", 0.9022, 0.4621, 0.5899], ["O", 0.6321, 0.0127, 0.8027], ["O", 0.6616, 0.0278, 0.3459], ["O", 0.2482, 0.7152, 0.1647], ["O", 0.4004, 0.0369, 0.6757], ["O", 0.344, 0.3061, 0.7125], ["O", 0.4503, 0.8986, 0.4758], ["Sc", 0.2633, 0.4278, 0.6175], ["Sc", 0.0478, 0.9793, 0.6673], ["O", 0.7313, 0.5098, 0.3314], ["O", 0.0033, 0.438, 0.0702], ["O", 0.8174, 0.3141, 0.76], ["O", 0.5281, 0.5013, 0.1998], ["O", 0.9926, 0.7519, 0.7902], ["O", 0.1334, 0.3329, 0.5081], ["Sc", 0.5648, 0.4407, 0.4017], ["Sc", 0.8275, 0.8258, 0.6942], ["Sc", 0.5141, 0.9378, 0.094], ["Sc", 0.0624, 0.8388, 0.9342], ["O", 0.671, 0.0084, 0.0696], ["O", 0.9895, 0.7037, 0.0437], ["O", 0.8969, 0.0782, 0.3514], ["Sc", 0.0249, 0.1939, 0.4349], ["O", 0.4143, 0.0146, 0.2244], ["Sc", 0.981, 0.3184, 0.6765], ["Sc", 0.8945, 0.7364, 0.1967], ["O", 0.2021, 0.2723, 0.0349], ["O", 0.1488, 0.181, 0.298], ["O", 0.3506, 0.5605, 0.6932], ["O", 0.2756, 0.7047, 0.4247], ["Sc", 0.2868, 0.0021, 0.5195], ["Ca", 0.0372, 0.4895, 0.4252], ["O", 0.7593, 0.3572, 0.0866], ["Sc", 0.7464, 0.149, 0.7257], ["Sc", 0.1179, 0.7906, 0.4635], ["Ca", 0.3273, 0.9582, 0.8534], ["O", 0.7506, 0.7906, 0.8818], ["O", 0.9723, 0.592, 0.2625], ["Sc", 0.3144, 0.133, 0.1126], ["Sc", 0.6225, 0.6469, 0.2378], ["O", 0.3897, 0.2536, 0.2365], ["Sc", 0.0758, 0.3014, 0.1759], ["O", 0.9619, 0.1927, 0.0836], ["O", 0.9266, 0.4957, 0.8568], ["Sc", 0.5943, 0.8584, 0.383], ["Sc", 0.7791, 0.9711, 0.927], ["O", 0.6324, 0.1142, 0.5785], ["O", 0.5164, 0.7786, 0.7146], ["O", 0.679, 0.5377, 0.8686], ["Sc", 0.8461, 0.6356, 0.9332], ["Sc", 0.2778, 0.3055, 0.3727], ["O", 0.7081, 0.8601, 0.5439], ["O", 0.1877, 0.0181, 0.0676], ["Ca", 0.3604, 0.413, 0.1118], ["O", 0.4661, 0.8227, 0.967], ["O", 0.8036, 0.6482, 0.6834], ["O", 0.5146, 0.331, 0.9897], ["Sc", 0.8506, 0.9101, 0.4081], ["Ca", 0.4711, 0.4337, 0.8063], ["Sc", 0.4937, 0.1342, 0.3346], ["Ca", 0.2124, 0.6979, 0.7231], ["Sc", 0.3369, 0.6914, 0.0112], ["Sc", 0.1148, 0.4137, 0.9166], ["O", 0.0824, 0.6372, 0.5581], ["O", 0.7565, 0.7794, 0.3103], ["O", 0.9503, 0.8657, 0.5553], ["Sc", 0.849, 0.4563, 0.2113], ["Sc", 0.5759, 0.7164, 0.869], ["O", 0.1186, 0.9942, 0.8321], ["O", 0.3755, 0.1612, 0.4645], ["Sc", 0.745, 0.4716, 0.7071], ["O", 0.43, 0.0783, 0.9863], ["O", 0.9456, 0.9583, 0.0135], ["O", 0.1185, 0.457, 0.735], ["O", 0.1904, 0.4351, 0.2513], ["Ca", 0.0725, 0.9998, 0.2304], ["Sc", 0.4594, 0.2013, 0.6332], ["O", 0.9871, 0.8364, 0.3142], ["O", 0.2311, 0.782, 0.8989], ["O", 0.5681, 0.6635, 0.4086], ["Sc", 0.9814, 0.5867, 0.696], ["O", 0.195, 0.8702, 0.6156], ["O", 0.7581, 0.6167, 0.1026], ["Sc", 0.7428, 0.1625, 0.4472], ["Sc", 0.575, 0.1709, 0.9241], ["O", 0.5119, 0.7985, 0.2216], ["O", 0.4755, 0.5838, 0.9612], ["O", 0.211, 0.9258, 0.3675], ["O", 0.0276, 0.2594, 0.8523], ["O", 0.8854, 0.197, 0.5682]]}, "run_times": ["r²SCAN and HSE06 on the channel's crystal in our DFT code (8 atoms): 118 s on 16 vCPUs (AMD EPYC).", "melt and quench of the insulator on the channel with PET-MAD, 10 runs (256 atoms): 795 to 1,354 s each on 16 vCPUs (Intel Xeon).", "r²SCAN relaxation of the stack in our DFT code, 10 runs (256 atoms): 349 to 762 s each on 16 vCPUs (Intel Xeon).", "melt, quench and vibrations of the glass with PET-MAD, on its energy's gradient, 6 runs (108 atoms): 4,487 to 4,565 s each on 4 vCPUs (AMD EPYC).", "r²SCAN relaxation of the glass in our DFT code, 6 runs (108 atoms): 86 to 330 s each on 16 vCPUs (AMD EPYC).", "levels of the glass in our DFT code, once with HSE06 and twice with dielectric-dependent PBE0, 6 runs (108 atoms): 200 to 431 s each on 16 vCPUs (AMD EPYC, Intel Xeon)."]}